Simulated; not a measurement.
{"formula": "CsNaHfSe3", "space_group": "Cmcm", "property": "effective masses", "method": {"name": "r²SCAN+rVV10 without spin–orbit coupling or phonons, as the bare bands' conductivity masses, averaged over each edge's carriers at 300 K", "program": "The DFT code and BoltzTraP2 26.3.1", "known_error": "In our tests against HSE06 with spin–orbit coupling, r²SCAN's mean masses were 8% off for the electrons of 12 semiconductors and 13% off for the holes of nine, which were mostly too light."}, "notes": ["A carrier's mass is the harmonic mean over directions.", "The distance to the next band is the least at one k-point, among the states within 0.1 eV of the edge.", "Coordinates of k are in the reciprocal axes of the conventional cell.", "The remaining notes are on the crystal's structure and ground state.", "The gap in r²SCAN+rVV10 is typically 20 to 30% too narrow, by our tests."], "structure": {"cell": {"a": 7.585, "b": 13.81, "c": 7.281}, "sites": [["Cs", "4c", 0, 0.24, 0.25], ["Na", "4c", 0, 0.9299, 0.25], ["Hf", "4c", 0, 0.5523, 0.25], ["Se", "4c", 0, 0.7288, 0.25], ["Se", "8e", 0.2666, 0, 0]], "relaxed_in": "r²SCAN+rVV10", "starting_structure": "a calculated one from the Alexandria database"}, "values": {"electron_mass_mₑ": 0.56, "electron_masses_by_direction_mₑ": {"along c": 0.27, "along a": 0.66, "along b": 39}, "electron_density_of_states_mass_mₑ": 1.3, "effective_density_of_conduction_states_at_300_K_per_cm3": 3.9e+19, "conduction_bottom_at": "Γ", "distance_to_the_next_conduction_band_eV": 0.92, "hole_mass_mₑ": 1.1, "hole_masses_by_direction_mₑ": {"along c": 0.54, "along b": 1.3, "along a": 11}, "hole_density_of_states_mass_mₑ": 2.7, "effective_density_of_valence_states_at_300_K_per_cm3": 1.1e+20, "valence_top_at": "zone-boundary point k = (0, 1, 0)", "distance_to_the_next_valence_band_eV": 0.1}, "ground_state": {"method": "r²SCAN+rVV10", "program": "dft", "energy_above_hull_meV_per_atom": 43, "magnetic_order": "none"}, "run_times": {"this_property": ["r²SCAN+rVV10 single point with band energies, 6 runs (12 atoms, 36 k-points): from 10 s (bands at 32 k-points) to 34 s (bands at 320 k-points) on 16 vCPUs, summing to 1.9 min.", "r²SCAN+rVV10 single point with band energies (12 atoms, 36 k-points, bands at 1 k-point): 7 s on 4 vCPUs (AMD EPYC).", "BoltzTraP2, band interpolation and Boltzmann transport (12 atoms, 6 bands, 674 irreducible k-points): 13 s on 4 vCPUs (AMD EPYC).", "Together these used 32 vCPU-minutes."]}}